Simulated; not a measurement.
{"formula": "CsH2F", "space_group": "Pmmn", "property": "relaxed structure and formation energy", "method": {"name": "r²SCAN+rVV10", "program": "dft", "known_error": "On layered crystals in our tests, it missed measured formation enthalpies by 0.08 eV per atom and volumes by 1.9% on average. Its competing phases and elements may have used any of our builds. Put on one zero, their energies agreed within 0.13 meV per atom in nine of ten, but about one magnetic run in fifty ended in another state."}, "notes": ["A learned potential took the relaxation's first steps, and DFT finished it. No distortion of lower symmetry was looked for, except any that an order of spins or orbitals brings, so the crystal may be unstable against one.", "The hull is built from a list of measured and predicted phases of these elements, in the same method. Most of those were relaxed by a learned potential and then loosely by DFT, which in a few left the potential's cell as it was.", "The formation energy leaves out zero-point energy, which matters with so much hydrogen.", "The formation energy is relative to bcc Cs, H₂ molecules and F₂ molecules.", "Our list of phases has no other structure of this formula, so none was compared.", "The gap in r²SCAN+rVV10 is typically 20 to 30% too narrow, by our tests."], "values": {"formation_energy_eV_per_atom": -1.427, "energy_above_hull_meV_per_atom": 35, "cohesive_energy_eV_per_atom": 3.01, "band_gap_eV": 5.38, "gap_is_direct": true, "least_direct_gap_eV": 5.38, "density_g_per_cm3": 3.52, "volume_Å3_per_atom": 18.14, "magnetic_order": "none", "dimensions_of_bonding": 2, "is_polar": false, "nearest_neighbours_Å": {"H–H": 0.74, "Cs–F": 2.91}, "neighbours": {"Cs": "5 F (1 at 2.91 and 4 at 2.94 Å) and 6 H (4 at 3.28 and 2 at 3.39 Å)", "H": "1 H at 0.74 Å and 3 Cs (2 at 3.28 and 1 at 3.39 Å)", "F": "5 Cs (1 at 2.91 and 4 at 2.94 Å)"}, "lowest_mixture_of_other_formulas": [{"formula": "H2", "space_group": "I4/mmm", "share_of_atoms": 0.5, "formation_energy_eV_per_atom": -0.004, "structure_is_from": "the Materials Project"}, {"formula": "CsF", "space_group": "Fm-3m", "share_of_atoms": 0.5, "formation_energy_eV_per_atom": -2.919, "structure_is_from": "the Materials Project"}], "energy_above_that_mixture_meV_per_atom": 35}, "structure": {"origin_choice": 2, "cell": {"a": 4.094, "b": 4.217, "c": 8.407}, "sites": [["Cs", "2a", 0.25, 0.25, 0.1764], ["H", "4f", 0.659, 0.25, 0.5273], ["F", "2a", 0.25, 0.25, 0.8306]], "relaxed_in": "r²SCAN+rVV10", "before_relaxation": {"source": "a calculated one from the Open Quantum Materials Database", "space_group": "Pmmn", "origin_choice": 2, "cell": {"a": 4.055, "b": 4.185, "c": 8.428}, "sites": [["Cs", "2a", 0.25, 0.25, 0.1796], ["H", "4f", 0.6572, 0.25, 0.5355], ["F", "2a", 0.25, 0.25, 0.8368]]}}, "notes_on_the_results": {"notes": ["The strongest bonds, judged by their lengths, form layers and separate H₂ groups, and the shortest contact between those is H–H at 2.52 Å. That joins two of one kind of part, and not parts of different kinds.", "The relaxed crystal is itself among the listed phases, one from OQMD.", "No moments survive from a start with parallel spins.", "The band gap is direct, at the zone-boundary point k = (0.5, 0.5, 0). Here k is in the reciprocal axes of the conventional cell."]}, "run_times": {"relaxation_and_ground_state": ["The learned potential PET-MAD, first guess at the structure, which DFT may not use (8 atoms): 10 s on 4 vCPUs (AMD EPYC).", "r²SCAN+rVV10 single point (8 atoms, 64 k-points, spin-polarised): 9 s on 4 vCPUs (Intel Xeon).", "r²SCAN+rVV10 relaxation (8 atoms, 64 k-points, 9 steps): 22 s on 4 vCPUs (Intel Xeon).", "r²SCAN+rVV10 relaxation (8 atoms, 294 k-points, 2 steps): 6 s on 16 vCPUs (Intel Xeon).", "r²SCAN+rVV10 single point with band energies, 6 runs (8 atoms, 64 k-points): from 7 s (bands at 5 k-points) to 15 s (bands at 108 k-points) on 4 vCPUs (Intel Xeon), summing to 58 s.", "Together these used 8.2 vCPU-minutes."]}}